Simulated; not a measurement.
{"formula": "Tl2Ag2UTe4", "space_group": "C2/m", "property": "relaxed structure and formation energy", "method": {"name": "r²SCAN+rVV10", "program": "dft", "known_error": "On compounds of Pa to Cm in our tests, with or without rVV10, it missed over 50 measured formation enthalpies by 0.07 to 0.08 eV per atom and 147 volumes by 2.2% on average. Its competing phases and elements may have used any of our builds. Put on one zero, their energies agreed within 0.13 meV per atom in nine of ten, but about one magnetic run in fifty ended in another state."}, "notes": ["A learned potential took the relaxation's first steps, and DFT finished it. No distortion of lower symmetry was looked for, except any that an order of spins or orbitals brings, so the crystal may be unstable against one.", "The values with spin–orbit coupling rest on a further run, with no atom moved and the spins started along c. All the others leave it out. With Pa to Cm we haven't tested the coupling's effect on the formation energy against measurement, and it can differ much between functionals and between programs.", "The hull is built from a list of measured and predicted phases of these elements, in the same method. Most of those were relaxed by a learned potential and then loosely by DFT, which in a few left the potential's cell as it was.", "In our tests the cohesive energies of 22 transition metals missed by 0.4 eV per atom on average, and a compound carries its elements' errors in proportion.", "In our tests the cohesive energies of Th to Cm missed by up to 1 eV per atom.", "Without spin–orbit coupling, which lowers free atoms of Tl, Pb, Bi and Po, the cohesive energy is too high.", "A label such as Te1 counts that element's sites, in the structure's order.", "The formation energy is relative to hcp Tl, fcc Ag, α-U and trigonal Te.", "Our list of phases has no other structure of this formula, so none was compared.", "A partly filled 5f shell has several states in r²SCAN, and a calculation can end in one that is up to 0.1 eV per atom above the lowest, with another gap and another ranking of the magnetic orders.", "The moments on uranium are the spins alone, without the orbital moment, which opposes the spin and is usually as large or larger. The real moments on uranium, and their order, may be quite different, or they may vanish.", "Uranium has no stable isotope, so this crystal is radioactive.", "Its gap is called direct or indirect in the zone of the magnetic cell, which is twice as large as the crystal's primitive cell and folds its bands.", "With moments on an open 5f shell, the gap in r²SCAN+rVV10 was typically one to two thirds of HSE06's in our tests, both without spin–orbit coupling, which may narrow them.", "With spin–orbit coupling a gap in r²SCAN+rVV10 is usually too narrow, so it needn't be nearer the real one than the gap without.", "r²SCAN+rVV10 can choose the wrong magnetic order, or give one to a crystal that really has none."], "caution": "Some of these results are doubtful; see the notes after them.", "values": {"formation_energy_eV_per_atom": -0.53, "energy_above_hull_meV_per_atom": 0, "cohesive_energy_eV_per_atom": 3.54, "band_gap_eV": 0.51, "gap_is_direct": false, "least_direct_gap_eV": 0.62, "density_g_per_cm3": 8.24, "volume_Å3_per_atom": 30.76, "magnetic_order": "antiferromagnetic", "kind_of_order_is_decided_in_this_method": true, "net_moment_μB_per_formula_unit": 0.0, "formation_energy_with_spin_orbit_eV_per_atom": -0.498, "band_gap_with_spin_orbit_eV": 0.4, "dimensions_of_bonding": 3, "is_polar": false, "nearest_neighbours_Å": {"Ag–Te": 2.79, "U–Te": 3.07, "Tl–Te": 3.41}, "neighbours": {"Tl": "7 Te at 3.41 to 3.63 Å and 1 Ag at 3.71 Å", "Ag": "4 Te (1 at 2.79, 2 at 2.85 and 1 at 2.90 Å), 2 Ag at 2.98 Å, 1 Tl at 3.71 Å and 2 U at 3.73 Å [AgTe₄ tetrahedron, angles 103 to 118°]", "U": "6 Te (2 at 3.07 and 4 at 3.09 Å) [UTe₆ octahedron, angles 85 to 95°]", "Te1": "3 Ag (2 at 2.85 and 1 at 2.90 Å), 1 U at 3.07 Å and 3 Tl (2 at 3.41 and 1 at 3.59 Å)", "Te2": "1 Ag at 2.79 Å, 2 U at 3.09 Å and 4 Tl (2 at 3.58 and 2 at 3.63 Å)"}, "shortest_distances_of_other_pairs_Å": {"Tl–Tl": 3.91}, "lowest_mixture_of_other_formulas": [{"formula": "TlAgUTe3", "space_group": "Cmcm", "share_of_atoms": 0.667, "formation_energy_eV_per_atom": -0.659, "structure_is_from": "OQMD"}, {"formula": "TlAgTe", "space_group": "Pnma", "share_of_atoms": 0.333, "formation_energy_eV_per_atom": -0.243, "structure_is_from": "the Materials Project"}], "energy_above_that_mixture_meV_per_atom": -10}, "structure": {"cell": {"a": 15.917, "b": 4.456, "c": 8.374, "beta": 111.22}, "sites": [["Tl", "4i", 0.1314, 0, 0.5771], ["Ag", "4i", 0.3134, 0, 0.0064], ["U", "2a", 0, 0, 0], ["Te", "4i", 0.2023, 0, 0.2155], ["Te", "4i", 0.4891, 0, 0.2475]], "relaxed_in": "r²SCAN+rVV10", "before_relaxation": {"source": "a calculated one from the Alexandria database", "space_group": "C2/m", "cell": {"a": 16.049, "b": 4.47, "c": 8.489, "beta": 110.52}, "sites": [["Tl", "4i", 0.1339, 0, 0.5821], ["Ag", "4i", 0.3164, 0, 0.0098], ["U", "2a", 0, 0, 0], ["Te", "4i", 0.2, 0, 0.2116], ["Te", "4i", 0.491, 0, 0.2445]]}}, "notes_on_the_results": {"notes": ["Through its 7 Te, Tl shares faces with 3 Tl and 1 U, edges with 4 Tl, 3 Ag and 1 U, and corners with 7 Ag and 6 U. Through its 4 Te, Ag shares edges with 3 Tl, 2 Ag and 2 U, and corners with 7 Tl, 2 Ag (Ag–Te–Ag 103°) and 1 U. Through its 6 Te, U shares faces with 2 Tl, edges with 2 Tl, 4 Ag and 2 U, and corners with 12 Tl and 2 Ag.", "The relaxed crystal is itself among the listed phases, one from Alexandria.", "Spin–orbit coupling changes the gap by at most a third, and on average narrows the direct gaps by under a third of the least one, so the bands are taken not to be inverted by it. Its band edges weren't searched for again with spin–orbit coupling, so its gap with that may be too wide."]}, "run_times": {"relaxation_and_ground_state": ["The learned potential PET-OMat, first guess at the structure, which DFT may not use (9 atoms): 7 s on 4 vCPUs (AMD EPYC).", "r²SCAN+rVV10 single point, 2 runs (9 atoms): 20 s (135 k-points, light settings) and 26 s (36 k-points, spin-polarised) on 4 vCPUs (Intel Xeon).", "r²SCAN+rVV10 single point, 10 runs (spin-polarised, light settings): from 14 s (9 atoms, 160 k-points) to 6.3 min (36 atoms, 40 k-points) on 16 vCPUs (Intel Xeon), summing to 16 min.", "r²SCAN+rVV10 relaxation, 3 runs (9 atoms, spin-polarised): from 3.8 min (384 k-points, 2 steps) to 5.7 min (144 k-points, 9 steps) on 16 vCPUs (Intel Xeon), summing to 15 min.", "r²SCAN+rVV10 relaxation, 2 runs (18 atoms, spin-polarised): 26 min (36 k-points, 7 steps) and 35 min (200 k-points, 2 steps) on 32 vCPUs.", "r²SCAN+rVV10 relaxation, with its SCF unconverged, 2 runs (18 atoms, spin-polarised): 6.3 min (36 k-points) and 40 min (200 k-points) on 16 vCPUs (Intel Xeon).", "r²SCAN+rVV10 single point with band energies, 4 runs (18 atoms, spin-polarised): from 58 s (3×3×3 k-mesh, bands at 15 k-points) to 9.3 min (200 k-points, bands at 144 k-points) on 16 vCPUs, summing to 15 min.", "r²SCAN+rVV10+SOC single point with band energies (18 atoms, 3×3×3 k-mesh, bands at 15 k-points): 4.9 min on 16 vCPUs (Intel Xeon).", "Together these used 58 vCPU-hours."]}}